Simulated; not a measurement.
{"formula": "MgCd2ZnSe4", "space_group": "I-4", "property": "point defect", "of": {"defect": "Li on Zn's site"}, "method": {"name": "r²SCAN+rVV10 supercell at one k-point, searched from several starting structures in PBEsol, corrected for its size, and set against HSE06's band edges", "program": "VASP 6.6.1, with our DFT code for the band edges and the permittivity, and pydefect 0.10.1 for the correction", "known_error": "Twenty-four acceptors' levels were 0.26 eV from measured ones on average, and mostly too deep; formation energies were 0.5 eV off for Schottky and Frenkel pairs, nearly all in halides, and a like calculation of neutral oxygen vacancies was 0.8 eV off."}, "notes": ["Charges from +1 to −1 were calculated, in a supercell of 48 atoms whose images lie 11.1 Å apart. There, at one mean-value k-point, away from Γ, VASP relaxed seven defect structures with PBEsol, and then, with r²SCAN+rVV10, the best at each charge that the defect held. A relaxation stops, often at its first step in the second functional, once it is predicted to gain under 4 meV more in the first or 8 meV in the second, and that gain is counted. One that runs out of steps may have up to 50 meV left. The size correction (after Kumagai and Oba) uses a static permittivity of 8.8.", "This Li has no valence electron left to give once the defect's charge is −1, so at +1 the further holes are on the host's atoms, some of which may have formed a new bond. Only the nearest neighbours are listed, so longer bonds may be left out.", "The remaining notes are on the crystal's structure and ground state.", "The gap in r²SCAN+rVV10 is typically 20 to 30% too narrow, by our tests."], "caution": "Some of these results are doubtful; see the notes after them.", "values": {"host_band_gap_eV": 2.23, "stable_charges": [1, -1], "further_charges_may_be_stable": true, "transition_levels": [{"charges": "+1/-1", "above_valence_band_eV": 0.16, "below_conduction_band_eV": 2.07}], "formation_energy_with_fermi_level_at_valence_band_top_eV": {"+1": 1.12, "-1": 1.44}, "formation_energy_with_fermi_level_in_mid_gap_eV": 0.32, "growth_for_these_energies": {"favours_the_defect": "most", "chemical_potentials_from_elements_at_0_K_eV": {"Li": -2.1, "Zn": -1.59}, "in_equilibrium_with": ["the phases into which the crystal would decompose, in its place", "solid CdSe from the Materials Project", "solid MgSe from the Materials Project", "solid Li₂Se from the Materials Project", "solid MgSe₂ from the Materials Project"]}}, "structure": {"cell": {"a": 5.946, "c": 11.843}, "sites": [["Mg", "2a", 0, 0, 0], ["Cd", "2b", 0, 0, 0.5], ["Cd", "2c", 0, 0.5, 0.25], ["Zn", "2d", 0, 0.5, 0.75], ["Se", "8g", 0.2299, 0.2579, 0.8716]], "relaxed_in": "r²SCAN+rVV10", "starting_structure": "a calculated one from the Open Quantum Materials Database"}, "ground_state": {"method": "r²SCAN+rVV10", "program": "our DFT code", "energy_above_hull_meV_per_atom": 12, "magnetic_order": "none"}, "notes_on_the_results": {"notes": ["Aligned by the mean electrostatic potential, HSE06's valence-band top lies 0.30 eV below r²SCAN+rVV10's, and its conduction-band bottom 0.21 eV above r²SCAN+rVV10's, whose gap is 1.72 eV with the supercell's settings. Unless it is said below, a deep level stays put while those edges move, so its depth changes by that edge's shift.", "The level (+1/−1) takes more than one electron at once, but there the charge 0 lies 0.05 eV higher by a hydrogen-like estimate, so near that a negative U isn't shown.", "At a charge of −1, it has 4 Se at 2.49 Å, where Zn had 4 Se at 2.45 Å. At a charge of +1, it has 4 Se at 2.38 to 2.52 Å, where Zn had 4 Se at 2.45 Å, and lies 0.5 Å off the site, and 2 Se atoms have moved 0.8 Å off their sites.", "These energies put the crystal 12 meV per atom above its competing phases of other formulas, which is within the functional's error, so it is taken as level with them, which narrows the chemical potentials' range or fixes them.", "With the Fermi level less than 0.79 eV below the conduction-band bottom its energy is below zero, so it would form until it had pushed the Fermi level back."]}, "run_times": {"this_property": ["Our DFT code, r²SCAN single point, 2 runs (8 atoms): 6 s (4×4×4 k-mesh) and 14 s (200 k-points) on 4 vCPUs.", "Our DFT code, r²SCAN single point with band energies, 3 runs (8 atoms): from 11 s (4×4×4 k-mesh, bands at 62 k-points) to 14 s (5×5×5 k-mesh, bands at 4 k-points) on 4 vCPUs, summing to 39 s.", "Our DFT code, HSE06 single point (8 atoms, 4×4×4 k-mesh): 39 s on 16 vCPUs (AMD EPYC).", "Our DFT code, r²SCAN DFPT Γ-point phonons, permittivity and Born charges with their ground state (8 atoms, 75 k-points, further k-points of its own for the field's response): 43 s on 16 vCPUs (AMD EPYC).", "pydefect, finite-size charge corrections, 6 runs: 2 to 3 s each on 4 vCPUs (AMD EPYC), summing to 13 s.", "Its runs, timed or not, include those on the perfect crystal, and any on an element, but not those behind its hull of competing phases."]}}